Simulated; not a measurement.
{"material": "ZrVSi on 6H-SiC(0001)", "family": "contacts to silicon carbide", "design": {"semiconductor": "6H-SiC", "face": "(0001)", "contact": "ZrVSi"}, "name": "ZrVSi on 6H-SiC(0001)", "semiconductor": "6H-SiC", "semiconductor_face": "(0001)", "contact": "ZrVSi", "contact_structure": "relaxed from COD 9008332", "contact_space_group": "P4/nmm", "spin": "none, so any magnetic order is left out", "terminating_element": null, "segregated_element": null, "method": "Periodic cells of alternating semiconductor and contact, each with two interfaces and its own orientation of the contact, which takes the strain. The learned potential PET-MAD chose each cell's endings and arrangement. Our DFT code then relaxed all but the semiconductor's middle in r²SCAN (PAW, 480 eV). A barrier joins r²SCAN's Fermi level to the bulk's HSE06 band edges through the electrostatic potential in that middle, with spin–orbit coupling in the valence edge. It is the named face's, and the interface energy is the mean of that face's and the opposite one's. The interface energy is against the bulk semiconductor and the strained contact, whose strain energy is the learned potential's, at the chemical potentials given, which are in the middle of any range that is left free, and against the pure element for any added atoms. That with no reservoir has each cell at the potentials that favour it least, of those that the two crystals allow. A relaxation has settled once its forces are under 0.12 eV/Å and the next step promises under 0.03 eV, or once they are under 0.35 eV/Å and two steps have gained under 0.03 eV.", "check_against_measurements": {"summary": "This method failed its comparison with measurements on such contacts. Against 8 published barriers of cleanly laid or reacted contacts on bare 6H-SiC, it was 0.39 eV off (root mean square), and 0.18 eV too high on average. Seven more, on oxygen-covered 3C-SiC, were 0.71 eV too low. Over all 15, the difference between two contacts was 0.51 eV off, which is worse than the 0.41 eV of predicting none, and had the right sign in only 12 of 23 pairs that differ by 0.2 eV or more. Most compounds, and interface energies, are unchecked. The calculated gaps are 0.11 to 0.14 eV under the measured ones in Hara's thesis (Kyoto University). So these values are this method's, and aren't known to be a real contact's.", "properties": {}}, "notes": ["with one cell, the barrier is that of the arrangement found, and another search could give a different one", "on this polar face the barrier is rough, as the potential's slope in the semiconductor's middle is followed in a straight line to the face", "every interface is clean and at 0 K; the search lets the outer 3 to 4 Å of each crystal mix, which for a reactive metal can take up most or all of the contact, as that may be only 11 Å thick", "the search is short and can miss the lowest arrangement, and the barriers have no image lowering or band bending", "the k-mesh is shifted to leave out the zone's centre, so states at a band's very edge aren't sampled; a negative barrier means that the Fermi level lies in the band, and its size is rough", "VASP supplied the band edges' small steps from the k-mesh to the true extrema, and the spin–orbit shift", "the search could add or remove outer atoms, so the element that meets the contact needn't be the one that usually ends this face"], "electron_barrier_eV": 1.4, "hole_barrier_eV": 1.51, "hse06_band_gap_eV": 2.91, "interface_energy_J_per_m2": 1.87, "interface_energy_with_no_reservoir_J_per_m2": 3.09, "values_are": "means over the cells", "cells_without_a_result": 0, "barrier_standard_error_eV": 0.27, "barrier_standard_error_is": "from the 0.27 eV by which such a contact's cells usually scatter", "chemical_potentials_against_the_elements_eV": {"Si": -0.36, "C": -0.36, "Zr": -1.04, "V": -1.04}, "cells": [{"contact_face": "(001)", "contact_strains_percent": [2.4, -1.4], "area_angstrom2": 41.0, "formula": "C45Si63V12Zr18", "electron_barrier_eV": 1.4, "hole_barrier_eV": 1.51, "interface_energy_J_per_m2": 1.87, "rough_electron_barrier_at_the_opposite_face_eV": 1.63, "k_mesh": [6, 4, 1], "largest_force_eV_per_angstrom": 0.117, "relaxation_settled": true, "thickest_mixed_layer_angstrom": 0.0, "contact_atoms": 48, "contact_atoms_over_3.6_angstrom_from_the_semiconductors": 36, "structure_from_the_learned_potential": {"lattice_angstrom": [[0.0, 5.329, 0.0], [-7.692, -2.664, 0.0], [0.546, -1.804, 42.682]], "species": ["Zr", "Zr", "Zr", "Zr", "Zr", "Zr", "Si", "Si", "Si", "C", "C", "C", "C", "C", "Si", "Si", "Si", "Si", "Si", "C", "C", "C", "C", "C", "Si", "Si", "Si", "Si", "Si", "C", "C", "C", "C", "C", "Si", "Si", "Si", "Si", "Si", "C", "C", "C", "C", "C", "Si", "Si", "Si", "Si", "Si", "C", "C", "C", "C", "C", "Si", "Si", "Si", "Si", "Si", "C", "C", "C", "C", "C", "Si", "Si", "Si", "Si", "Si", "C", "C", "C", "C", "C", "Si", "Si", "Si", "Si", "Si", "C", "C", "C", "C", "C", "Si", "Si", "Si", "Si", "Si", "C", "C", "C", "C", "C", "Si", "Si", "Si", "Si", "Si", "Si", "Si", "Si", "Zr", "Zr", "Zr", "Zr", "Zr", "Zr", "Si", "Si", "Si", "V", "V", "V", "V", "V", "V", "Si", "Si", "Si", "Zr", "Zr", "Zr", "Zr", "Zr", "Zr", "Si", "Si", "Si", "V", "V", "V", "V", "V", "V", "Si", "Si", "Si"], "cartesian_positions_angstrom": [[-4.096, 3.51, -14.895], [-6.672, 0.847, -14.895], [-1.538, 0.849, -14.884], [-4.174, 0.828, -12.827], [-6.6, -1.835, -12.828], [-1.542, 3.517, -12.788], [-1.543, 0.852, -12.158], [-4.029, 3.468, -12.145], [-6.748, 0.806, -12.146], [-3.092, 3.545, -10.434], [-7.681, 0.882, -10.434], [-4.616, 0.901, -10.394], [-6.156, -1.762, -10.395], [-1.54, 0.908, -10.28], [-1.541, 4.442, -9.799], [-4.654, -0.843, -9.778], [-6.118, 1.822, -9.779], [-3.114, 1.77, -9.76], [-7.659, -0.894, -9.76], [-1.54, 4.424, -7.898], [-4.612, -0.888, -7.87], [-6.158, 1.776, -7.87], [-3.082, 1.781, -7.86], [-7.689, -0.883, -7.86], [-3.078, -0.002, -7.249], [-7.693, -2.667, -7.25], [-1.54, 2.659, -7.242], [-4.62, 2.667, -7.238], [-6.151, 0.002, -7.238], [-6.152, 0.001, -5.34], [-3.074, -0.002, -5.348], [-4.618, 2.664, -5.34], [-0.005, -0.001, -5.349], [-1.54, 2.665, -5.344], [-0.0, 1.776, -4.723], [-4.614, -0.888, -4.722], [-6.156, 1.777, -4.722], [-1.539, 4.44, -4.722], [-3.078, 1.775, -4.724], [0.0, 1.776, -2.831], [-4.615, -0.888, -2.831], [-6.153, 1.776, -2.831], [-1.538, 4.441, -2.831], [-3.077, 1.776, -2.831], [-1.538, 0.888, -2.204], [-6.153, -1.776, -2.204], [0.0, 3.553, -2.204], [-3.077, 3.553, -2.204], [-4.615, 0.888, -2.204], [-1.538, 0.888, -0.317], [-6.153, -1.776, -0.317], [0.0, 3.553, -0.317], [-3.077, 3.553, -0.317], [-4.615, 0.888, -0.317], [-6.153, 0.0, 0.314], [-3.077, 0.0, 0.314], [-4.615, 2.664, 0.314], [0.0, 0.0, 0.314], [-1.538, 2.664, 0.314], [-6.153, 0.0, 2.206], [-3.077, 0.0, 2.206], [-4.615, 2.664, 2.206], [0.0, 0.0, 2.206], [-1.538, 2.664, 2.206], [-1.538, 0.888, 2.831], [-6.153, -1.776, 2.831], [0.0, 3.553, 2.831], [-3.077, 3.553, 2.831], [-4.615, 0.888, 2.831], [-1.537, 0.891, 4.719], [-6.154, -1.778, 4.726], [0.0, 3.553, 4.721], [-3.079, 3.556, 4.718], [-4.616, 0.889, 4.721], [0.0, 1.778, 5.352], [-4.617, -0.886, 5.35], [-6.154, 1.772, 5.353], [-1.539, 4.443, 5.343], [-3.076, 1.779, 5.343], [-3.076, 1.782, 7.224], [-1.54, 4.446, 7.224], [-7.692, -0.884, 7.248], [-4.618, -0.884, 7.245], [-6.155, 1.771, 7.25], [-3.07, 0.011, 7.861], [-1.547, 2.676, 7.864], [-4.609, 2.663, 7.863], [-0.009, 5.327, 7.866], [-6.154, -0.005, 7.886], [-3.063, 0.014, 9.745], [-1.56, 2.679, 9.749], [-4.611, 2.656, 9.749], [-0.012, 5.322, 9.756], [-6.155, -0.017, 9.828], [-6.156, 1.792, 10.383], [-4.571, -0.903, 10.392], [-0.046, 1.765, 10.396], [-3.068, 1.776, 10.466], [-1.56, 4.442, 10.464], [-0.999, 1.67, 12.632], [-3.555, -1.017, 12.616], [-6.121, 1.771, 12.722], [-6.123, -0.913, 13.325], [-3.532, 1.678, 13.412], [-1.02, 4.356, 13.41], [-3.562, -0.967, 15.424], [-0.988, 1.701, 15.429], [-6.122, 1.711, 15.45], [-6.121, -0.955, 16.199], [-3.552, 1.699, 16.219], [-1.0, 4.366, 16.218], [-7.406, -2.287, 17.994], [-4.842, 0.37, 17.998], [-2.279, 3.031, 18.003], [-7.406, 0.372, 17.998], [-4.842, 3.041, 17.994], [-2.278, 0.367, 18.003], [-0.994, 1.702, 19.773], [-6.122, 1.706, 19.768], [-3.559, -0.963, 19.773], [-6.122, -0.958, 20.582], [-3.558, 1.704, 20.582], [-0.994, 4.369, 20.584], [-0.993, 1.706, 22.643], [-6.121, 1.706, 22.641], [-3.557, -0.959, 22.642], [-6.122, -0.958, 23.449], [-3.557, 1.705, 23.449], [-0.993, 4.371, 23.454], [-7.405, -2.288, 25.225], [-4.841, 0.373, 25.217], [-2.277, 3.036, 25.225], [-7.405, 0.374, 25.225], [-4.841, 3.038, 25.217], [-2.277, 0.377, 25.225], [-0.992, 1.708, 27.017], [-6.118, 1.707, 27.005], [-3.558, -0.959, 27.005]]}, "structure_relaxed_in_r2scan": {"lattice_angstrom": [[0.0, 5.329, 0.0], [-7.692, -2.664, 0.0], [0.547, -1.808, 42.69]], "species": ["Zr", "Zr", "Zr", "Zr", "Zr", "Zr", "Si", "Si", "Si", "C", "C", "C", "C", "C", "Si", "Si", "Si", "Si", "Si", "C", "C", "C", "C", "C", "Si", "Si", "Si", "Si", "Si", "C", "C", "C", "C", "C", "Si", "Si", "Si", "Si", "Si", "C", "C", "C", "C", "C", "Si", "Si", "Si", "Si", "Si", "C", "C", "C", "C", "C", "Si", "Si", "Si", "Si", "Si", "C", "C", "C", "C", "C", "Si", "Si", "Si", "Si", "Si", "C", "C", "C", "C", "C", "Si", "Si", "Si", "Si", "Si", "C", "C", "C", "C", "C", "Si", "Si", "Si", "Si", "Si", "C", "C", "C", "C", "C", "Si", "Si", "Si", "Si", "Si", "Si", "Si", "Si", "Zr", "Zr", "Zr", "Zr", "Zr", "Zr", "Si", "Si", "Si", "V", "V", "V", "V", "V", "V", "Si", "Si", "Si", "Zr", "Zr", "Zr", "Zr", "Zr", "Zr", "Si", "Si", "Si", "V", "V", "V", "V", "V", "V", "Si", "Si", "Si"], "cartesian_positions_angstrom": [[-4.111, 3.514, -14.879], [-6.657, 0.858, -14.88], [-1.538, 0.85, -14.9], [-4.162, 0.826, -12.875], [-6.606, -1.826, -12.875], [-1.539, 3.516, -12.791], [-1.539, 0.857, -12.154], [-4.045, 3.453, -12.12], [-6.722, 0.802, -12.119], [-3.097, 3.552, -10.434], [-7.674, 0.888, -10.434], [-4.62, 0.904, -10.397], [-6.153, -1.762, -10.397], [-1.54, 0.916, -10.285], [-1.54, 4.454, -9.787], [-4.656, -0.835, -9.757], [-6.116, 1.83, -9.756], [-3.114, 1.77, -9.753], [-7.658, -0.895, -9.753], [-1.539, 4.426, -7.897], [-4.612, -0.889, -7.866], [-6.159, 1.775, -7.866], [-3.082, 1.783, -7.862], [-7.687, -0.881, -7.862], [-3.077, -0.0, -7.245], [-7.692, -2.664, -7.245], [-1.539, 2.66, -7.238], [-4.618, 2.666, -7.232], [-6.152, 0.002, -7.231], [-6.151, -0.001, -5.34], [-3.074, -0.001, -5.349], [-4.618, 2.664, -5.341], [-0.004, -0.002, -5.349], [-1.538, 2.666, -5.345], [-0.001, 1.776, -4.72], [-4.614, -0.889, -4.718], [-6.155, 1.775, -4.718], [-1.539, 4.441, -4.719], [-3.076, 1.776, -4.72], [0.0, 1.776, -2.831], [-4.615, -0.888, -2.831], [-6.153, 1.776, -2.831], [-1.538, 4.441, -2.831], [-3.077, 1.776, -2.831], [-1.538, 0.888, -2.204], [-6.153, -1.776, -2.204], [0.0, 3.553, -2.204], [-3.077, 3.553, -2.204], [-4.615, 0.888, -2.204], [-1.538, 0.888, -0.317], [-6.153, -1.776, -0.317], [0.0, 3.553, -0.317], [-3.077, 3.553, -0.317], [-4.615, 0.888, -0.317], [-6.153, 0.0, 0.314], [-3.077, 0.0, 0.314], [-4.615, 2.664, 0.314], [0.0, 0.0, 0.314], [-1.538, 2.664, 0.314], [-6.153, 0.0, 2.206], [-3.077, 0.0, 2.206], [-4.615, 2.664, 2.206], [0.0, 0.0, 2.206], [-1.538, 2.664, 2.206], [-1.538, 0.888, 2.831], [-6.153, -1.776, 2.831], [0.0, 3.553, 2.831], [-3.077, 3.553, 2.831], [-4.615, 0.888, 2.831], [-1.54, 0.89, 4.72], [-6.156, -1.778, 4.726], [-0.001, 3.553, 4.721], [-3.08, 3.555, 4.72], [-4.618, 0.888, 4.72], [-0.003, 1.779, 5.349], [-4.618, -0.886, 5.348], [-6.156, 1.772, 5.351], [-1.541, 4.443, 5.342], [-3.08, 1.778, 5.342], [-3.08, 1.778, 7.225], [-1.545, 4.442, 7.227], [-7.7, -0.887, 7.247], [-4.619, -0.888, 7.244], [-6.16, 1.766, 7.251], [-3.074, 0.009, 7.863], [-1.555, 2.672, 7.868], [-4.612, 2.66, 7.863], [-0.015, 5.324, 7.865], [-6.159, -0.014, 7.882], [-3.069, 0.012, 9.75], [-1.569, 2.674, 9.758], [-4.614, 2.656, 9.749], [-0.02, 5.32, 9.759], [-6.16, -0.022, 9.843], [-6.16, 1.794, 10.367], [-4.571, -0.911, 10.372], [-0.058, 1.759, 10.374], [-3.081, 1.768, 10.486], [-1.566, 4.433, 10.464], [-0.995, 1.644, 12.629], [-3.521, -1.023, 12.602], [-6.097, 1.782, 12.684], [-6.106, -0.894, 13.303], [-3.527, 1.684, 13.429], [-0.99, 4.344, 13.415], [-3.542, -0.954, 15.399], [-0.984, 1.701, 15.41], [-6.11, 1.709, 15.437], [-6.109, -0.955, 16.201], [-3.549, 1.712, 16.235], [-0.983, 4.366, 16.232], [-7.389, -2.297, 17.989], [-4.839, 0.383, 17.989], [-2.268, 3.041, 17.997], [-7.388, 0.369, 17.996], [-4.837, 3.046, 17.997], [-2.269, 0.371, 17.999], [-0.985, 1.702, 19.749], [-6.115, 1.707, 19.756], [-3.555, -0.956, 19.753], [-6.118, -0.957, 20.594], [-3.549, 1.708, 20.592], [-0.99, 4.369, 20.59], [-0.989, 1.704, 22.624], [-6.116, 1.708, 22.625], [-3.556, -0.959, 22.624], [-6.119, -0.956, 23.465], [-3.553, 1.704, 23.464], [-0.991, 4.37, 23.461], [-7.407, -2.285, 25.221], [-4.837, 0.374, 25.22], [-2.266, 3.035, 25.222], [-7.408, 0.379, 25.228], [-4.835, 3.037, 25.218], [-2.266, 0.372, 25.227], [-0.991, 1.707, 27.015], [-6.123, 1.714, 26.985], [-3.551, -0.961, 26.985]]}}], "notes_on_the_results": {"notes": ["the search could add or remove atoms at the chemical potentials given, as if from a reservoir, and the interface energy includes what that gained; had the two crystals been their only source, with pure elements left over, the same cells would give 3.09 J/m², or less if those elements reacted in turn"]}, "run_times": ["structure search with the learned potential PET-MAD (138 atoms): 639 s on 16 vCPUs (AMD EPYC).", "r²SCAN relaxation in our DFT code (138 atoms): 99 s on 16 vCPUs (Intel Xeon).", "r²SCAN single point in our DFT code (138 atoms): 643 s on 16 vCPUs (AMD EPYC)."]}